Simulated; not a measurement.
{"material": "amorphous La₄₆Hf₃₆Si₁₈ oxide", "nominal_atomic_percent": {"Hf": 13.0, "La": 16.61, "O": 63.9, "Si": 6.5}, "how_its_cells_were_made": "The learned potential PET-MAD-S 1.6 cooled 6 melts of about 99 atoms (starting temperature 4200 to 4500 K) at 92 to 99 K/ps, with its pressure corrected to DFT's, to 45% of their starting temperature, and then to 300 K in a few ps. VASP, in r²SCAN+rVV10 without spin, then relaxed each glass's atoms and volume at 0 K. Springs kept the hot anions from pairing. So fast a quench leaves more disorder than a real glass has, and the composition may really crystallise or unmix.", "cell": "Number 5 of 6. One cell's values scatter about the glass's.", "atoms_in_the_cell": {"Hf": 13, "La": 16, "O": 62, "Si": 6}, "structure": {"method": "A learned potential's quench, last relaxed in r²SCAN+rVV10 by our DFT code.", "cubic_cell_side_angstrom": 11.271, "positions_angstrom": {"Hf": [[9.63, 1.73, 5.13], [5.68, 8.85, 7.4], [1.25, 3.55, 1.13], [2.68, 6.32, 11.13], [5.0, 4.1, 0.31], [6.49, 0.97, 11.05], [9.22, 7.85, 2.7], [10.09, 4.39, 3.55], [2.86, 0.43, 0.98], [1.47, 1.87, 4.02], [0.96, 6.44, 2.65], [10.26, 7.68, 6.46], [1.04, 9.03, 0.59]], "La": [[4.99, 9.18, 10.79], [1.26, 4.88, 5.86], [6.38, 2.58, 3.05], [10.68, 10.83, 8.35], [2.16, 8.35, 7.93], [8.62, 8.58, 10.34], [9.88, 0.25, 1.45], [7.02, 5.68, 9.14], [0.8, 9.8, 4.25], [6.07, 6.74, 2.01], [7.79, 9.99, 4.94], [6.82, 1.65, 7.17], [11.22, 5.66, 9.38], [8.94, 3.91, 0.51], [6.63, 5.91, 5.43], [3.14, 0.59, 8.74]], "O": [[0.03, 8.29, 2.33], [2.34, 7.46, 1.51], [3.37, 9.13, 3.76], [11.27, 3.05, 4.86], [10.56, 9.66, 11.1], [8.09, 7.58, 1.06], [4.14, 9.59, 8.58], [5.28, 4.54, 2.23], [1.49, 10.35, 8.75], [7.75, 6.93, 3.68], [9.35, 0.75, 6.75], [5.19, 6.14, 7.58], [5.75, 10.23, 4.18], [7.94, 1.69, 1.06], [1.73, 1.71, 10.98], [1.24, 4.48, 3.04], [4.91, 4.26, 9.39], [7.88, 3.9, 7.72], [1.33, 7.66, 10.25], [4.82, 6.82, 4.15], [7.1, 10.36, 10.93], [8.94, 3.81, 5.38], [2.84, 2.99, 5.05], [10.67, 2.99, 1.96], [6.93, 8.04, 6.1], [5.3, 2.27, 0.9], [9.6, 8.65, 8.08], [2.84, 5.92, 8.98], [2.25, 2.07, 2.2], [0.54, 6.64, 7.31], [10.77, 0.66, 3.88], [1.12, 10.79, 1.75], [8.25, 3.99, 2.8], [4.35, 1.75, 7.02], [4.66, 6.58, 11.23], [6.54, 10.59, 7.08], [9.17, 5.98, 10.07], [7.82, 1.29, 4.51], [8.83, 9.85, 2.61], [10.88, 5.96, 4.69], [4.47, 0.36, 10.74], [0.87, 5.55, 0.68], [2.99, 4.31, 0.25], [0.07, 3.52, 10.53], [2.13, 7.0, 4.45], [0.44, 9.18, 6.45], [3.88, 8.23, 6.19], [1.99, 0.31, 4.94], [2.75, 9.89, 0.04], [4.15, 0.05, 2.43], [0.95, 1.76, 8.5], [5.52, 3.42, 5.41], [10.41, 1.09, 10.35], [10.63, 4.19, 7.47], [3.48, 4.25, 7.07], [5.21, 8.96, 1.88], [6.53, 8.12, 9.1], [8.85, 6.08, 6.81], [9.77, 8.56, 4.72], [10.16, 5.92, 2.24], [6.89, 4.76, 0.0], [6.87, 1.78, 9.39]], "Si": [[9.16, 4.46, 6.89], [4.1, 5.16, 8.3], [0.42, 2.0, 9.99], [3.6, 7.74, 4.65], [4.09, 3.04, 6.08], [4.66, 9.92, 3.06]]}}, "density": {"method": "The volume that VASP's r²SCAN+rVV10 gave after the learned potential's quench.", "known_error": "It was 4% from the measured density (root mean square) in 45 oxide glasses and dense films.", "g_per_cm3": 6.61}, "thermal_conductivity": {"method": "Calculated by the harmonic theory of Allen and Feldman, in r²SCAN+rVV10 without spin, by our plane-wave PAW DFT code. That relaxed the cell's atoms again at its volume, to 0.003 eV/Å, and found its force constants by perturbation theory, at 500 eV and Γ. They were interpolated to 4×4×4 wavevectors, with the long-ranged forces of the Born charges. A mode's diffusivity sums its couplings to the others by the heat flux, and we gave that sum's delta function a Gaussian's standard deviation of 1 meV, which is four spacings of the lower half of the modes. The modes have Bose–Einstein statistics, and the structure is frozen at every temperature. Anharmonicity, the long free paths of sound waves, any electrons' heat and a film's interfaces are left out.", "known_error": "It usually reads low, and it failed its check on films. For about 55 bulk oxide glasses at room temperature, it gave a median 0.8 of the measured value, and 0.65 to 1.1 for eight in ten. About a quarter of those were measured as diffusivities, which we multiplied by our own heat capacities. For 19 oxide and nitride films the median was 0.8 too, but that range was 0.5 to 1.6, and it predicted the changes between one laboratory's films no better than assuming none. In–Zn and In–Ga–Zn oxides read 0.45 to 0.75, and no oxide of Hf or Zr could be checked. Other temperatures are nearly unchecked, and the cold values can be much lower still, as Si₃N₄'s was at 100 K.", "cautions": ["Some of these results are doubtful; see the notes after them."], "at_300_k_w_per_m_k": 0.672, "along_x_y_and_z_at_300_k_w_per_m_k": [0.654, 0.697, 0.664], "by_temperature_w_per_m_k": {"100 K": 0.378, "150 K": 0.494, "200 K": 0.575, "250 K": 0.632, "300 K": 0.672, "400 K": 0.721, "500 K": 0.748, "600 K": 0.764}, "notes_on_the_results": {"cautions": ["In this cell, some interpolated modes away from Γ are imaginary, and are left out."]}}, "dielectric_response": {"method": "Perturbation theory in r²SCAN+rVV10 by our DFT code, on a shifted 2×2×2 mesh, with the ions' part from the harmonic modes at Γ. One soft mode can dominate that part in a cell.", "known_error": "These weren't themselves checked against measurements. In 356 oxide cells both constants were a median 2% above those of a method in VASP, whose static constant erred by about 25% against measured oxides. That one was 1.6 to 1.8 times too high for five of nine films with much La or Zr, and only 0.4 to 0.6 of the four highest measured constants, those of Nb₂O₅, SrTa₂O₆, LaLuO₃ and a bismuth borate.", "electronic_dielectric_constant": 3.79, "static_dielectric_constant": 18.9, "mean_born_charges_e": {"Hf": 4.55, "La": 4.1, "O": -2.34, "Si": 3.36}}, "run_times": ["r²SCAN+rVV10 relaxation, perturbation theory with a field and Allen–Feldman sums in our DFT code (97 atoms): 765 s on 16 vCPUs (AMD EPYC)."]}